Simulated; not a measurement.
{"formula": "ScSb3Te6", "space_group": "R-3m", "property": "Bader charges", "method": {"name": "r²SCAN+rVV10, with Bader's analysis of the density", "program": "our DFT code", "known_error": "In our tests on over 100 crystals, our DFT code's and VASP's mean charges of an element differed by 0.01 e in the median, and by about 0.3 e at most, in perchlorates, where our DFT code's match a calculation with all the electrons."}, "notes": ["Sites are numbered by element in the order of the structure's list, and are given only where an element's atoms differ by 0.05 e or more.", "A Bader charge is not an oxidation state: in a salt it's usually smaller, and in an alloy it also counts how the atoms share the space.", "Our own script averages the atoms' charges, and gives any maximum of the density on a bond between two like atoms of a non-metal or metalloid to those atoms.", "The values leave out spin–orbit coupling.", "The remaining notes are on the crystal's structure and ground state.", "Without spin–orbit coupling, a narrow gap in r²SCAN+rVV10 of a compound of Sb, Te, Hg or Tl can be too wide as well as too narrow."], "structure": {"cell": {"a": 8.486, "c": 31.159}, "sites": [["Sc", "6c", 0, 0, 0.3897], ["Sb", "18h", 0.166, 0.834, 0.9348], ["Te", "3a", 0, 0, 0], ["Te", "6c", 0, 0, 0.2133], ["Te", "9e", 0.5, 0, 0], ["Te", "18h", 0.1575, 0.8425, 0.5524]], "relaxed_in": "r²SCAN+rVV10", "starting_structure": "an ordered model of a disordered alloy, made by putting other elements into a structure from the Materials Project or the Crystallography Open Database and relaxing it with the learned potential PET-OMat"}, "values": {"mean_charges_e": {"Sc": 1.68, "Sb": 0.61, "Te": -0.59}, "charges_of_unlike_sites_e": {"Te1": -0.52, "Te2": -0.34, "Te3": -0.83, "Te4": -0.56}, "mean_basin_volumes_Å3": {"Sc": 12.4, "Sb": 25.3, "Te": 39.3}}, "ground_state": {"method": "r²SCAN+rVV10", "program": "our DFT code", "energy_above_hull_meV_per_atom": 8, "magnetic_order": "none"}, "run_times": {"this_property": ["Our DFT code, r²SCAN+rVV10 single point with Bader charges (20 atoms, 108 k-points): 24 s on 16 vCPUs (Intel Xeon)."]}}